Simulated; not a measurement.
{"formula": "AgPO3", "space_group": "P2_1/c", "property": "infrared spectrum", "method": {"name": "r²SCAN, from the harmonic vibrations at Γ and the Born charges", "program": "dft", "known_error": "In our tests of r²SCAN on 200 measured infrared and Raman lines of 41 crystals, half of the frequencies were within 1.6% and nine in ten within 7%, soft ones worst, but no intensity was compared with a measurement."}, "notes": ["By symmetry, the optical modes are 15Ag + 15Bg, seen in Raman spectra alone; and 14Au + 13Bu, seen in infrared spectra alone.", "Only a few kinds of bond are examined in naming a mode's motion, so it may also stretch others.", "The lines are at their harmonic, transverse frequencies. Stability away from Γ wasn't calculated. Intensities are areas, averaged over directions and for a mole of the formula as it's written. A relative one has the largest as 100, and is null where symmetry forbids the line. Brackets give the direction of the field that is absorbed. Only the main shares of the kinetic energy are given.", "The remaining notes are on the crystal's structure and ground state.", "A crystal with this formula and space group has been made, but this one began from another, predicted structure, and needn't have the same arrangement of atoms.", "r²SCAN puts Cu's and Ag's filled d levels too high, so such a compound's gap is typically 0.8 to 1.5 eV too narrow, and can close."], "caution": "Some of these results are doubtful; see the notes after them.", "structure": {"cell": {"a": 5.825, "b": 4.278, "c": 11.272, "beta": 109.72}, "sites": [["Ag", "4e", 0.1685, 0.139, 0.4222], ["P", "4e", 0.3563, 0.6277, 0.6709], ["O", "4e", 0.1174, 0.4928, 0.6679], ["O", "4e", 0.4335, 0.6309, 0.2868], ["O", "4e", 0.3842, 0.7256, 0.0565]], "relaxed_in": "r²SCAN", "starting_structure": "a calculated one from the Alexandria database"}, "values": {"infrared_active_lines": 27, "strongest_line_cm-1": 907, "its_intensity_km_per_mol": 565, "total_intensity_km_per_mol": 3059, "highest_polar_longitudinal_frequency_cm-1": 1269, "lines": [{"frequency_cm-1": 33, "symmetry": "Ag", "relative_intensity": null, "raman_active": true, "kinetic_energy": "Ag 99%"}, {"frequency_cm-1": 35, "symmetry": "Bg", "relative_intensity": null, "raman_active": true, "kinetic_energy": "Ag 100%"}, {"frequency_cm-1": 35, "symmetry": "Bu (⊥ b)", "relative_intensity": 1, "raman_active": false, "kinetic_energy": "Ag 86%"}, {"frequency_cm-1": 41, "symmetry": "Bg", "relative_intensity": null, "raman_active": true, "kinetic_energy": "Ag 89%"}, {"frequency_cm-1": 42, "symmetry": "Ag", "relative_intensity": null, "raman_active": true, "kinetic_energy": "Ag 93%"}, {"frequency_cm-1": 43, "symmetry": "Au (∥ b)", "relative_intensity": 1, "raman_active": false, "kinetic_energy": "Ag 75%, O 18%"}, {"frequency_cm-1": 49, "symmetry": "Au (∥ b)", "relative_intensity": 0, "raman_active": false, "kinetic_energy": "Ag 83%"}, {"frequency_cm-1": 76, "symmetry": "Bg", "relative_intensity": null, "raman_active": true, "kinetic_energy": "Ag 43%, O 36%, P 21%"}, {"frequency_cm-1": 82, "symmetry": "Bu (⊥ b)", "relative_intensity": 6, "raman_active": false, "kinetic_energy": "Ag 45%, O 36%, P 19%"}, {"frequency_cm-1": 87, "symmetry": "Ag", "relative_intensity": null, "raman_active": true, "kinetic_energy": "O 53%, P 29%, Ag 18%"}, {"frequency_cm-1": 100, "symmetry": "Au (∥ b)", "relative_intensity": 0, "raman_active": false, "kinetic_energy": "O 55%, Ag 33%"}, {"frequency_cm-1": 115, "symmetry": "Ag", "relative_intensity": null, "raman_active": true, "kinetic_energy": "O 75%, P 17%"}, {"frequency_cm-1": 116, "symmetry": "Bg", "relative_intensity": null, "raman_active": true, "kinetic_energy": "O 59%, P 34%"}, {"frequency_cm-1": 117, "symmetry": "Ag", "relative_intensity": null, "raman_active": true, "kinetic_energy": "Ag 62%, O 27%"}, {"frequency_cm-1": 136, "symmetry": "Bg", "relative_intensity": null, "raman_active": true, "kinetic_energy": "Ag 42%, O 42%, P 16%"}, {"frequency_cm-1": 141, "symmetry": "Au (∥ b)", "relative_intensity": 0, "raman_active": false, "kinetic_energy": "O 72%, Ag 18%"}, {"frequency_cm-1": 149, "symmetry": "Bu (⊥ b)", "relative_intensity": 4, "raman_active": false, "kinetic_energy": "O 67%, Ag 21%"}, {"frequency_cm-1": 165, "symmetry": "Ag", "relative_intensity": null, "raman_active": true, "kinetic_energy": "O 88%"}, {"frequency_cm-1": 176, "symmetry": "Au (∥ b)", "relative_intensity": 2, "raman_active": false, "kinetic_energy": "O 68%, Ag 22%"}, {"frequency_cm-1": 186, "symmetry": "Bg", "relative_intensity": null, "raman_active": true, "kinetic_energy": "O 78%"}, {"frequency_cm-1": 188, "symmetry": "Bu (⊥ b)", "relative_intensity": 4, "raman_active": false, "kinetic_energy": "O 61%, Ag 28%"}, {"frequency_cm-1": 241, "symmetry": "Au (∥ b)", "relative_intensity": 0, "raman_active": false, "kinetic_energy": "O 86%"}, {"frequency_cm-1": 245, "symmetry": "Ag", "relative_intensity": null, "raman_active": true, "kinetic_energy": "O 82%"}, {"frequency_cm-1": 295, "symmetry": "Bu (⊥ b)", "relative_intensity": 0, "raman_active": false, "kinetic_energy": "O 97%"}, {"frequency_cm-1": 307, "symmetry": "Bg", "relative_intensity": null, "raman_active": true, "kinetic_energy": "O 91%"}, {"frequency_cm-1": 351, "symmetry": "Ag", "relative_intensity": null, "raman_active": true, "kinetic_energy": "O 85%"}, {"frequency_cm-1": 360, "symmetry": "Bg", "relative_intensity": null, "raman_active": true, "kinetic_energy": "O 92%"}, {"frequency_cm-1": 361, "symmetry": "Au (∥ b)", "relative_intensity": 0, "raman_active": false, "kinetic_energy": "O 79%, P 17%"}, {"frequency_cm-1": 361, "symmetry": "Bu (⊥ b)", "relative_intensity": 3, "raman_active": false, "kinetic_energy": "O 86%"}, {"frequency_cm-1": 427, "symmetry": "Bu (⊥ b)", "relative_intensity": 20, "raman_active": false, "kinetic_energy": "O 92%"}, {"frequency_cm-1": 432, "symmetry": "Au (∥ b)", "relative_intensity": 0, "raman_active": false, "kinetic_energy": "O 69%, P 30%"}, {"frequency_cm-1": 438, "symmetry": "Bg", "relative_intensity": null, "raman_active": true, "kinetic_energy": "O 97%"}, {"frequency_cm-1": 441, "symmetry": "Ag", "relative_intensity": null, "raman_active": true, "kinetic_energy": "O 68%, P 29%"}, {"frequency_cm-1": 460, "symmetry": "Ag", "relative_intensity": null, "raman_active": true, "kinetic_energy": "O 54%, P 46%"}, {"frequency_cm-1": 464, "symmetry": "Au (∥ b)", "relative_intensity": 71, "raman_active": false, "kinetic_energy": "O 55%, P 44%"}, {"frequency_cm-1": 515, "symmetry": "Bu (⊥ b)", "relative_intensity": 28, "raman_active": false, "kinetic_energy": "O 78%, P 22%"}, {"frequency_cm-1": 518, "symmetry": "Au (∥ b)", "relative_intensity": 0, "raman_active": false, "kinetic_energy": "O 86%"}, {"frequency_cm-1": 523, "symmetry": "Ag", "relative_intensity": null, "raman_active": true, "kinetic_energy": "O 87%"}, {"frequency_cm-1": 535, "symmetry": "Bg", "relative_intensity": null, "raman_active": true, "kinetic_energy": "O 79%, P 21%"}, {"frequency_cm-1": 563, "symmetry": "Bu (⊥ b)", "relative_intensity": 2, "raman_active": false, "kinetic_energy": "O 65%, P 35%"}, {"frequency_cm-1": 567, "symmetry": "Bg", "relative_intensity": null, "raman_active": true, "kinetic_energy": "O 64%, P 35%"}, {"frequency_cm-1": 631, "symmetry": "Au (∥ b)", "relative_intensity": 0, "raman_active": false, "kinetic_energy": "O 62%, P 38%"}, {"frequency_cm-1": 634, "symmetry": "Ag", "relative_intensity": null, "raman_active": true, "kinetic_energy": "O 61%, P 39%"}, {"frequency_cm-1": 788, "symmetry": "Bu (⊥ b)", "relative_intensity": 23, "raman_active": false, "kinetic_energy": "P 65%, O 35%", "motion": "stretches P–O"}, {"frequency_cm-1": 793, "symmetry": "Bg", "relative_intensity": null, "raman_active": true, "kinetic_energy": "P 63%, O 37%", "motion": "stretches P–O"}, {"frequency_cm-1": 907, "symmetry": "Ag", "relative_intensity": null, "raman_active": true, "kinetic_energy": "O 87%", "motion": "stretches P–O"}, {"frequency_cm-1": 907, "symmetry": "Au (∥ b)", "relative_intensity": 100, "raman_active": false, "kinetic_energy": "O 87%", "motion": "stretches P–O"}, {"frequency_cm-1": 1022, "symmetry": "Bu (⊥ b)", "relative_intensity": 79, "raman_active": false, "kinetic_energy": "O 87%", "motion": "stretches P–O"}, {"frequency_cm-1": 1030, "symmetry": "Bg", "relative_intensity": null, "raman_active": true, "kinetic_energy": "O 100%", "motion": "stretches P–O"}, {"frequency_cm-1": 1037, "symmetry": "Bu (⊥ b)", "relative_intensity": 73, "raman_active": false, "kinetic_energy": "O 81%, P 19%", "motion": "stretches P–O"}, {"frequency_cm-1": 1092, "symmetry": "Bg", "relative_intensity": null, "raman_active": true, "kinetic_energy": "O 65%, P 35%", "motion": "stretches P–O"}, {"frequency_cm-1": 1122, "symmetry": "Au (∥ b)", "relative_intensity": 0, "raman_active": false, "kinetic_energy": "O 69%, P 31%", "motion": "stretches P–O"}, {"frequency_cm-1": 1124, "symmetry": "Ag", "relative_intensity": null, "raman_active": true, "kinetic_energy": "O 69%, P 31%", "motion": "stretches P–O"}, {"frequency_cm-1": 1212, "symmetry": "Bu (⊥ b)", "relative_intensity": 98, "raman_active": false, "kinetic_energy": "O 53%, P 47%", "motion": "stretches P–O"}, {"frequency_cm-1": 1221, "symmetry": "Ag", "relative_intensity": null, "raman_active": true, "kinetic_energy": "O 56%, P 44%", "motion": "stretches P–O"}, {"frequency_cm-1": 1221, "symmetry": "Au (∥ b)", "relative_intensity": 22, "raman_active": false, "kinetic_energy": "O 56%, P 44%", "motion": "stretches P–O"}, {"frequency_cm-1": 1238, "symmetry": "Bg", "relative_intensity": null, "raman_active": true, "kinetic_energy": "O 54%, P 46%", "motion": "stretches P–O"}]}, "ground_state": {"method": "r²SCAN", "program": "dft", "energy_above_hull_meV_per_atom": 14, "magnetic_order": "none"}, "notes_on_the_results": {"notes": ["The second strongest line, at 1212 cm⁻¹, is 98% as strong as the strongest, so a small error could make them change places.", "The Born charges, as means over directions and each element's atoms, are 1.30 for Ag, 3.61 for P and −1.64 for O. A line's dipole needn't follow from the mean Born charges, since their principal values run from −3.39 to −1.02 for O.", "The remaining notes are on the crystal's structure and ground state.", "The crystal's relaxation moved far from the starting structure.", "The crystal lies 14 meV per atom above another structure of this formula, a measured one (COD 2229539) in space group P2_1/c too but with its atoms arranged differently."]}, "run_times": {"this_property": ["r²SCAN DFPT Γ-point phonons, permittivity and Born charges with their ground state (20 atoms, 60 k-points, further k-points of its own for the field's response): 87 s on 16 vCPUs (Intel Xeon)."]}}